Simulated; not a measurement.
{"formula": "K2PuBr5", "space_group": "Pnma", "property": "Bader charges", "method": {"name": "r²SCAN+U (U = 1 eV on Pu), with Bader's analysis of the density", "program": "our DFT code", "known_error": "In our tests on over 100 crystals, our DFT code's and VASP's mean charges of an element differed by 0.01 e in the median, and by about 0.3 e at most, in perchlorates, where our DFT code's match a calculation with all the electrons."}, "notes": ["A Bader charge is not an oxidation state: in a salt it's usually smaller, and in an alloy it also counts how the atoms share the space.", "Our own script averages the atoms' charges, and gives any maximum of the density on a bond between two like atoms of a non-metal or metalloid to those atoms.", "The values leave out spin–orbit coupling.", "The remaining notes are on the crystal's structure and ground state.", "With spin–orbit coupling a gap in r²SCAN+U is usually too narrow, so it needn't be nearer the real one than the gap without.", "r²SCAN+U can choose the wrong magnetic order, or give one to a crystal that really has none."], "caution": "The crystal's structure or ground state is in some doubt; see the notes after the results.", "structure": {"cell": {"a": 13.375, "b": 9.222, "c": 8.426}, "sites": [["K", "8d", 0.1707, 0.0053, 0.0578], ["Pu", "4c", 0.0034, 0.25, 0.5716], ["Br", "4c", 0.0071, 0.25, 0.927], ["Br", "4c", 0.1834, 0.25, 0.3759], ["Br", "4c", 0.293, 0.25, 0.8383], ["Br", "8d", 0.0776, 0.5424, 0.6696]], "relaxed_in": "r²SCAN+U (U = 1 eV on Pu)", "starting_structure": "a calculated one from the Alexandria database"}, "values": {"mean_charges_e": {"K": 0.86, "Pu": 1.97, "Br": -0.74}, "mean_basin_volumes_Å3": {"K": 21.8, "Pu": 21.4, "Br": 39.0}}, "ground_state": {"method": "r²SCAN+U", "program": "our DFT code", "energy_above_hull_meV_per_atom": 0, "magnetic_order": "ferromagnetic", "kind_of_order_is_decided_in_this_method": false}, "notes_on_the_results": {"notes": ["The remaining notes are on the crystal's structure and ground state.", "The ground state's moments on plutonium are the spins alone, without the orbital moments that spin–orbit coupling brings. The real moments on plutonium, and their order, may be quite different, or they may vanish.", "The magnetic order is undecided, since the lowest states are too close to rank with confidence.", "The ground state's band edges weren't searched for again with spin–orbit coupling, so its gap with that may be too wide."]}, "run_times": {"this_property": ["Our DFT code, r²SCAN+U single point with Bader charges (32 atoms, 54 k-points, spin-polarised): 3.5 min on 16 vCPUs (Intel Xeon)."]}}